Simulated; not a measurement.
{"formula": "MoFe3Ni12", "space_group": "P4/mmm", "property": "band gap", "method": {"name": "HSE06, without phonons or spin–orbit coupling", "program": "dft", "known_error": "In our tests HSE06 closed several narrow gaps, of up to 0.3 eV, and an optical one of 0.75 eV. A zero can also be false where the real crystal has a lower symmetry."}, "notes": ["The remaining notes are on the crystal's structure and ground state.", "r²SCAN puts the magnetic metals Cr, Fe and Co too low in energy beside many of their compounds, so one that has been made can seem unstable, most of all where that element is among its competing phases.", "r²SCAN can give a metal moments that are too large, or that the real one lacks, and can choose the wrong order."], "caution": "The crystal's structure or ground state is in some doubt; see the notes after the results.", "values": {"band_gap_eV": 0.0}, "structure": {"cell": {"a": 3.532, "c": 14.17}, "sites": [["Mo", "1a", 0, 0, 0], ["Fe", "1b", 0, 0, 0.5], ["Fe", "2g", 0, 0, 0.2553], ["Ni", "1c", 0.5, 0.5, 0], ["Ni", "1d", 0.5, 0.5, 0.5], ["Ni", "2h", 0.5, 0.5, 0.2523], ["Ni", "4i", 0, 0.5, 0.1285], ["Ni", "4i", 0, 0.5, 0.3766]], "relaxed_in": "r²SCAN", "starting_structure": "a calculated one from the Alexandria database"}, "ground_state": {"method": "r²SCAN", "program": "dft", "energy_above_hull_meV_per_atom": 34, "band_gap_eV": 0.0, "magnetic_order": "ferromagnetic", "kind_of_order_is_decided_in_this_method": false}, "notes_on_the_results": {"notes": ["Neither spin has a gap at the Fermi level in HSE06.", "The remaining notes are on the crystal's structure and ground state.", "The magnetic order is undecided, since the lowest states are too close to rank with confidence."]}, "run_times": {"this_property": ["HSE06 single point with band energies (16 atoms, 98 k-points, bands at 11 k-points, spin-polarised): 2.8 min on 16 vCPUs (Intel Xeon).", "HSE06 single point (16 atoms, 98 k-points, spin-polarised): 2.6 min on 16 vCPUs (Intel Xeon).", "Together these used 87 vCPU-minutes."]}}